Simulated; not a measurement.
{"formula": "TlMnSeF2", "space_group": "P4/mmm", "property": "relaxed structure and formation energy", "method": {"name": "r²SCAN", "program": "our DFT code", "known_error": "On oxides and halides in our tests, it missed measured formation enthalpies by 0.07 eV per atom and volumes by 1% on average. Its competing phases and elements may have used any of our builds. Put on one zero, their energies agreed within 0.13 meV per atom in nine of ten, but about one magnetic run in fifty ended in another state."}, "notes": ["A learned potential took the relaxation's first steps, and DFT finished it. No distortion of lower symmetry was looked for, except any that an order of spins or orbitals brings, so the crystal may be unstable against one.", "The values with spin–orbit coupling rest on a further run, with no atom moved and the spins started along c. All the others leave it out. In our tests on six compounds, our DFT code and VASP differed by 0.01 eV per atom on average in the coupling's effect on the formation energy.", "The hull is built from a list of measured and predicted phases of these elements, in the same method. Most of those were relaxed by a learned potential and then loosely by DFT, which in a few left the potential's cell as it was.", "In our tests the cohesive energies of 22 transition metals missed by 0.4 eV per atom on average, and a compound carries its elements' errors in proportion.", "Without spin–orbit coupling, which lowers free atoms of Tl, Pb, Bi and Po, the cohesive energy is too high.", "The states at the Fermi level are averaged over about 0.1 eV.", "Our list of phases has no other structure of this formula, so none was compared.", "Without a U, r²SCAN can turn an insulating oxide or halide with moments into a metal.", "r²SCAN can give a metal moments that are too large, or that the real one lacks, and can choose the wrong order."], "caution": "Some of these results are doubtful; see the notes after them.", "structure": {"cell": {"a": 4.097, "c": 5.506}, "sites": [["Tl", "1a", 0, 0, 0], ["Mn", "1d", 0.5, 0.5, 0.5], ["Se", "1c", 0.5, 0.5, 0], ["F", "2e", 0, 0.5, 0.5]], "relaxed_in": "r²SCAN", "before_relaxation": {"source": "a calculated one from the Alexandria database", "space_group": "P4/mmm", "cell": {"a": 4.168, "c": 5.684}, "sites": [["Tl", "1a", 0, 0, 0], ["Mn", "1d", 0.5, 0.5, 0.5], ["Se", "1c", 0.5, 0.5, 0], ["F", "2e", 0, 0.5, 0.5]]}}, "values": {"formation_energy_eV_per_atom": -1.789, "energy_above_hull_meV_per_atom": 97, "cohesive_energy_eV_per_atom": 3.71, "band_gap_eV": 0.0, "states_at_fermi_level_per_eV_per_atom": 0.22, "unenhanced_sommerfeld_coefficient_mJ_per_K2_per_mol_of_atoms": 0.51, "density_g_per_cm3": 6.76, "volume_Å3_per_atom": 18.48, "magnetic_order": "antiferromagnetic", "kind_of_order_is_decided_in_this_method": true, "net_moment_μB_per_formula_unit": 0.0, "formation_energy_with_spin_orbit_eV_per_atom": -1.77, "band_gap_with_spin_orbit_eV": 0.0, "states_at_fermi_level_with_spin_orbit_per_eV_per_atom": 0.21, "dimensions_of_bonding": 3, "is_polar": false, "nearest_neighbours_Å": {"Mn–F": 2.05, "Mn–Se": 2.75, "Tl–Se": 2.9}, "neighbours": {"Tl": "4 Se at 2.90 Å [TlSe₄ square]", "Mn": "4 F at 2.05 Å and 2 Se at 2.75 Å [MnF₄Se₂ octahedron]", "Se": "2 Mn at 2.75 Å and 4 Tl at 2.90 Å", "F": "2 Mn at 2.05 Å (180° apart)"}, "shortest_distances_of_other_pairs_Å": {"Tl–Mn": 4.0}, "lowest_mixture_of_other_formulas": [{"formula": "MnF2", "space_group": "P4_2/mnm", "share_of_atoms": 0.6, "formation_energy_eV_per_atom": -2.892, "structure_is_from": "the Materials Project"}, {"formula": "TlSe", "space_group": "I4/mcm", "share_of_atoms": 0.4, "formation_energy_eV_per_atom": -0.377, "structure_is_from": "the Materials Project"}], "energy_above_that_mixture_meV_per_atom": 97}, "notes_on_the_results": {"notes": ["Through its 4 Se, Tl shares edges with 4 Tl, and corners with 4 Tl (Tl–Se–Tl 180°) and 8 Mn. Through its 2 Se and 4 F, Mn shares corners with 8 Tl and 6 Mn (Mn–F/Se–Mn 180°).", "The formation energy is relative to hcp Tl, antiferromagnetic δ-Mn (lower in r²SCAN than its usual form), trigonal Se and F₂ molecules.", "Against the structure on which the magnetic orders were first compared, the lowest one's relaxation strains the crystal by up to 1.9%."]}, "run_times": {"relaxation_and_ground_state": ["The learned potential PET-OMat, first guess at the structure, which DFT may not use (5 atoms): 10 s on 4 vCPUs (Intel Xeon).", "Our DFT code, r²SCAN single point, 12 runs (spin-polarised): from 8 s (5 atoms, 96 k-points) to 24 s (5 atoms, 972 k-points) on 4 vCPUs (Intel Xeon), summing to 2.9 min.", "Our DFT code, r²SCAN single point, 2 runs (spin-polarised): 16 s (10 atoms, 486 k-points) and 20 s (20 atoms, 128 k-points, light settings) on 16 vCPUs (Intel Xeon).", "Our DFT code, r²SCAN relaxation (5 atoms, 392 k-points, spin-polarised, 5 steps): 25 s on 4 vCPUs (Intel Xeon).", "Our DFT code, r²SCAN relaxation (10 atoms, 196 k-points, spin-polarised, 4 steps): 8 s on 16 vCPUs (Intel Xeon).", "Our DFT code, r²SCAN single point with band energies (10 atoms, 486 k-points, bands at 126 k-points, spin-polarised): 14 s on 16 vCPUs (Intel Xeon).", "Our DFT code, r²SCAN single point with density of states (10 atoms, 147 k-points, 1,176-point k-mesh for the density of states, spin-polarised): 11 s on 16 vCPUs (Intel Xeon).", "Our DFT code, r²SCAN+SOC single point with density of states (10 atoms, 147 k-points, 1,176-point k-mesh for the density of states): 45 s on 16 vCPUs (Intel Xeon).", "Together these used 44 vCPU-minutes."]}}